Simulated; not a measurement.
{"formula": "MgIn12Bi7", "space_group": "R-3", "property": "orbital make-up of the electronic states", "method": {"name": "r²SCAN+rVV10, with Löwdin's projections of the states", "program": "our DFT code", "known_error": "In our tests on 61 crystals, our DFT code and VASP agreed within 0.05 eV on a centre and 1 point on a share nine times in ten, but another choice of orbitals often changes a share by 10 to 60% of itself, and typically moves a centre by 0.1 eV, or by 0.3 for an early metal's d and 0.7 for a metal's p."}, "notes": ["Our DFT code projects the states on free atoms' orbitals, made orthogonal by Löwdin's method, and our own script averages over energy, so counts and shares are approximate.", "A shell's centre is the mean energy of the middle 80% of its filled states, over all its element's atoms, and its marks are the means around their 10% and 90% points. Its count includes its share of the bonds, so a formally empty shell has one too.", "Energies are from the Fermi level, and states are counted down to −17 eV. A shell may have gaps between its marks, so its centre is a mean and needn't be a level. Weight in a distant band can pull a mark far out, and the centre too.", "Densities of states are of both spins, and are converged to about 5%, except beside narrow peaks and in dips. Those at the Fermi level are averaged over about 0.1 eV, so beside a steep edge they take in its tail.", "The rest of the states lies in shells that aren't named, such as most elements' outer s, or in no orbital, as between the atoms. Most metals' empty p shells aren't projected on, so their neighbours' counts and shares take in part of that weight.", "These states are calculated without spin–orbit coupling, which would split Bi 6p and In 5p."], "caution": "The crystal's structure or ground state is in some doubt; see the notes after the results.", "structure": {"cell": {"a": 15.448, "c": 8.362}, "sites": [["Mg", "3a", 0, 0, 0], ["In", "18f", 0.035, 0.2592, 0.8019], ["In", "18f", 0.0916, 0.5742, 0.1598], ["Bi", "3b", 0, 0, 0.5], ["Bi", "18f", 0.02, 0.1929, 0.1621]], "relaxed_in": "r²SCAN+rVV10", "starting_structure": "a calculated one from the Alexandria database"}, "values": {"filled_shells": {"In 5s": {"electrons_per_atom": 1.4, "centre_eV": -4.65, "lower_mark_eV": -7.8, "upper_mark_eV": -1.0}, "In 5p": {"electrons_per_atom": 1.7, "centre_eV": null, "lower_mark_eV": null, "upper_mark_eV": -0.7}, "Bi 6s": {"electrons_per_atom": 1.8, "centre_eV": -10.71, "lower_mark_eV": -11.9, "upper_mark_eV": -4.7}, "Bi 6p": {"electrons_per_atom": 3.3, "centre_eV": -2.66, "lower_mark_eV": -6.1, "upper_mark_eV": -0.5}}, "states_at_the_fermi_level_per_eV_per_atom": 0.42, "mean_states_per_eV_per_atom_in_ranges_from_the_fermi_level": {"−1.5 to 0 eV": 0.5, "−0.3 to 0 eV": 0.46, "0 to 0.3 eV": 0.4, "0 to 1.5 eV": 0.46}, "shares_at_the_fermi_level_percent": {"Bi 6p": 44, "In 5p": 32, "In 5s": 18, "Bi 6s": 2, "the rest": 4}, "states_at_the_fermi_level_per_eV_per_atom_of_its_element": {"In 5s": 0.13, "In 5p": 0.22, "Bi 6s": 0.028, "Bi 6p": 0.53}}, "ground_state": {"method": "r²SCAN+rVV10", "program": "our DFT code", "energy_above_hull_meV_per_atom": 81, "magnetic_order": "none"}, "notes_on_the_results": {"notes": ["Part of In 5p lies far down, among the s bands, which pull its lower mark down to −10.4 eV, and can pull its centre too, which comes out at −3.78 eV, so neither is given as a value.", "Within 1.5 eV of the Fermi level the density of states, per eV and atom and averaged over about 0.1 eV, is highest (0.57) at +1.00 eV. Within 1.5 eV of the Fermi level it is lowest (0.39) at +0.25 eV.", "The remaining notes are on the crystal's structure and ground state.", "Started from a learned potential's guess instead, DFT relaxes the crystal into another form, with space group R-3 and 28.26 Å³ per atom, which is 8 meV per atom lower, and which the energy above the hull doesn't count."]}, "run_times": {"this_property": ["Our DFT code, r²SCAN+rVV10 single point with density of states (20 atoms, 5×5×5 k-mesh, 10×10×10 k-mesh for the density of states): 2.5 min on 16 vCPUs (Intel Xeon)."]}}